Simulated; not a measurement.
{"formula": "As4S3", "space_group": "Pnma", "property": "stiffness", "units": {"bulk modulus": "GPa", "isotropic shear modulus": "GPa", "isotropic Young's modulus": "GPa", "elastic constant C₁₁": "GPa", "elastic constant C₁₂": "GPa", "elastic constant C₁₃": "GPa", "elastic constant C₃₃": "GPa", "elastic constant C₄₄": "GPa", "elastic constant C₆₆": "GPa"}, "notes": ["The starting structure is a measured one from the Crystallography Open Database, with 28 atoms in the primitive cell.", "Another known form has the same space group, so a measurement may be of that.", "A method without structure_from relaxed the crystal itself. Its time sums all of its runs on this crystal, with any search of magnetic orders. A method with structure_from starts from that ground state, whose runs its time leaves out, and so does one with relaxed_again_from, which then relaxes the crystal by its own method. Runs on elements and free atoms, which many crystals share, are mostly left out too. Machines differ, so like runs' times can differ severalfold. K-points are counted before symmetry."], "calculated": {"the local density approximation": [{"method": "LDA", "program": "our DFT code", "structure_from": "LDA", "calculation": "small strains", "values": {"bulk modulus": 15.0, "isotropic shear modulus": 8.52, "isotropic Young's modulus": 21.5, "isotropic Poisson's ratio": 0.261, "elastic constant C₁₁": 25.9, "elastic constant C₁₂": 10.0, "elastic constant C₁₃": 11.3, "elastic constant C₃₃": 22.3, "elastic constant C₄₄": 10.7, "elastic constant C₆₆": 9.7}, "details": {"elastic constant C₁₁": "with a, b and c as the axes of 8.68, 7.68 and 9.80 Å", "elastic constant C₁₂": "with a, b and c as the axes of 8.68, 7.68 and 9.80 Å", "elastic constant C₁₃": "with a, b and c as the axes of 8.68, 7.68 and 9.80 Å", "elastic constant C₃₃": "with a, b and c as the axes of 8.68, 7.68 and 9.80 Å", "elastic constant C₄₄": "with a, b and c as the axes of 8.68, 7.68 and 9.80 Å", "elastic constant C₆₆": "with a, b and c as the axes of 8.68, 7.68 and 9.80 Å"}, "vCPU_hours": 0.74, "longest_run": "Our DFT code, LDA relaxation in a fixed cell for the elastic constants (28 atoms, 36 k-points, 7 steps): 36 s on 16 vCPUs (AMD EPYC)"}], "GGAs": [{"method": "BLYP", "program": "our DFT code", "structure_from": "BLYP", "calculation": "small strains", "qualified_as": {"elastic constant C₁₁": "from a calculation that gave no moduli", "elastic constant C₁₂": "from a calculation that gave no moduli", "elastic constant C₁₃": "from a calculation that gave no moduli", "elastic constant C₃₃": "from a calculation that gave no moduli", "elastic constant C₄₄": "from a calculation that gave no moduli", "elastic constant C₆₆": "from a calculation that gave no moduli"}, "caution": "Some of these results are doubtful; see the notes after them.", "values": {"elastic constant C₁₁": 0.0, "elastic constant C₁₂": 0.0, "elastic constant C₁₃": 0.0, "elastic constant C₃₃": 0.0, "elastic constant C₄₄": 0.0, "elastic constant C₆₆": 0.0}, "details": {"elastic constant C₁₁": "with a, b and c as the axes of 14.81, 13.33 and 16.78 Å", "elastic constant C₁₂": "with a, b and c as the axes of 14.81, 13.33 and 16.78 Å", "elastic constant C₁₃": "with a, b and c as the axes of 14.81, 13.33 and 16.78 Å", "elastic constant C₃₃": "with a, b and c as the axes of 14.81, 13.33 and 16.78 Å", "elastic constant C₄₄": "with a, b and c as the axes of 14.81, 13.33 and 16.78 Å", "elastic constant C₆₆": "with a, b and c as the axes of 14.81, 13.33 and 16.78 Å"}, "vCPU_hours": 2.2, "longest_run": "Our DFT code, BLYP relaxation in a fixed cell for the elastic constants (28 atoms, 8 k-points, 6 steps): 3.1 min on 16 vCPUs (Intel Xeon)", "notes_on_the_results": {"notes": ["Its relaxation moved far from the starting structure, so its bonding may differ from the real crystal's.", "Its layers, chains or molecules are all but unbound in this functional, so its volume probably depends on where the relaxation stopped."]}}, {"method": "PBEsol", "program": "our DFT code", "structure_from": "PBEsol", "calculation": "small strains", "values": {"bulk modulus": 7.6, "isotropic shear modulus": 4.61, "isotropic Young's modulus": 11.5, "isotropic Poisson's ratio": 0.248, "elastic constant C₁₁": 14.7, "elastic constant C₁₂": 5.2, "elastic constant C₁₃": 5.1, "elastic constant C₃₃": 10.9, "elastic constant C₄₄": 5.9, "elastic constant C₆₆": 5.1}, "details": {"elastic constant C₁₁": "with a, b and c as the axes of 8.93, 7.94 and 10.13 Å", "elastic constant C₁₂": "with a, b and c as the axes of 8.93, 7.94 and 10.13 Å", "elastic constant C₁₃": "with a, b and c as the axes of 8.93, 7.94 and 10.13 Å", "elastic constant C₃₃": "with a, b and c as the axes of 8.93, 7.94 and 10.13 Å", "elastic constant C₄₄": "with a, b and c as the axes of 8.93, 7.94 and 10.13 Å", "elastic constant C₆₆": "with a, b and c as the axes of 8.93, 7.94 and 10.13 Å"}, "vCPU_hours": 1.2, "longest_run": "Our DFT code, PBEsol relaxation in a fixed cell for the elastic constants (28 atoms, 36 k-points, 6 steps): 72 s on 16 vCPUs (Intel Xeon)"}, {"method": "revPBE", "program": "our DFT code", "structure_from": "revPBE", "calculation": "small strains", "qualified_as": {"elastic constant C₁₁": "from a calculation that gave no moduli", "elastic constant C₁₂": "from a calculation that gave no moduli", "elastic constant C₁₃": "from a calculation that gave no moduli", "elastic constant C₃₃": "from a calculation that gave no moduli", "elastic constant C₄₄": "from a calculation that gave no moduli", "elastic constant C₆₆": "from a calculation that gave no moduli"}, "caution": "Some of these results are doubtful; see the notes after them.", "values": {"elastic constant C₁₁": 0.2, "elastic constant C₁₂": 0.0, "elastic constant C₁₃": 0.0, "elastic constant C₃₃": 0.1, "elastic constant C₄₄": 0.1, "elastic constant C₆₆": 0.0}, "details": {"elastic constant C₁₁": "with a, b and c as the axes of 11.94, 11.30 and 13.33 Å", "elastic constant C₁₂": "with a, b and c as the axes of 11.94, 11.30 and 13.33 Å", "elastic constant C₁₃": "with a, b and c as the axes of 11.94, 11.30 and 13.33 Å", "elastic constant C₃₃": "with a, b and c as the axes of 11.94, 11.30 and 13.33 Å", "elastic constant C₄₄": "with a, b and c as the axes of 11.94, 11.30 and 13.33 Å", "elastic constant C₆₆": "with a, b and c as the axes of 11.94, 11.30 and 13.33 Å"}, "vCPU_hours": 2.8, "longest_run": "Our DFT code, revPBE relaxation in a fixed cell for the elastic constants (28 atoms, 3×3×3 k-mesh, 11 steps): 3.1 min on 16 vCPUs (Intel Xeon)", "notes_on_the_results": {"notes": ["Its relaxation moved far from the starting structure, so its bonding may differ from the real crystal's.", "Its layers, chains or molecules are all but unbound in this functional, so its volume probably depends on where the relaxation stopped."]}}, {"method": "RPBE", "program": "our DFT code", "structure_from": "RPBE", "calculation": "small strains", "qualified_as": {"elastic constant C₁₁": "from a calculation that gave no moduli", "elastic constant C₁₂": "from a calculation that gave no moduli", "elastic constant C₁₃": "from a calculation that gave no moduli", "elastic constant C₃₃": "from a calculation that gave no moduli", "elastic constant C₄₄": "from a calculation that gave no moduli", "elastic constant C₆₆": "from a calculation that gave no moduli"}, "caution": "Some of these results are doubtful; see the notes after them.", "values": {"elastic constant C₁₁": 0.8, "elastic constant C₁₂": 0.4, "elastic constant C₁₃": 0.5, "elastic constant C₃₃": 0.7, "elastic constant C₄₄": 0.3, "elastic constant C₆₆": 0.2}, "details": {"elastic constant C₁₁": "with a, b and c as the axes of 11.11, 11.09 and 11.71 Å", "elastic constant C₁₂": "with a, b and c as the axes of 11.11, 11.09 and 11.71 Å", "elastic constant C₁₃": "with a, b and c as the axes of 11.11, 11.09 and 11.71 Å", "elastic constant C₃₃": "with a, b and c as the axes of 11.11, 11.09 and 11.71 Å", "elastic constant C₄₄": "with a, b and c as the axes of 11.11, 11.09 and 11.71 Å", "elastic constant C₆₆": "with a, b and c as the axes of 11.11, 11.09 and 11.71 Å"}, "vCPU_hours": 1.8, "longest_run": "Our DFT code, RPBE relaxation in a fixed cell for the elastic constants (28 atoms, 3×3×3 k-mesh, 8 steps): 95 s on 16 vCPUs (Intel Xeon)", "notes_on_the_results": {"notes": ["Its relaxation moved far from the starting structure, so its bonding may differ from the real crystal's.", "Its layers, chains or molecules are all but unbound in this functional, so its volume probably depends on where the relaxation stopped."]}}], "GGAs with dispersion forces": [{"method": "BEEF-vdW", "program": "VASP 6.6.1", "structure_from": "BEEF-vdW", "calculation": "small strains", "values": {"bulk modulus": 3.97, "isotropic shear modulus": 1.8, "isotropic Young's modulus": 4.69, "isotropic Poisson's ratio": 0.303, "elastic constant C₁₁": 6.7, "elastic constant C₁₂": 3.3, "elastic constant C₁₃": 2.9, "elastic constant C₃₃": 5.8, "elastic constant C₄₄": 2.6, "elastic constant C₆₆": 2.7}, "details": {"elastic constant C₁₁": "with a, b and c as the axes of 9.77, 9.04 and 10.81 Å", "elastic constant C₁₂": "with a, b and c as the axes of 9.77, 9.04 and 10.81 Å", "elastic constant C₁₃": "with a, b and c as the axes of 9.77, 9.04 and 10.81 Å", "elastic constant C₃₃": "with a, b and c as the axes of 9.77, 9.04 and 10.81 Å", "elastic constant C₄₄": "with a, b and c as the axes of 9.77, 9.04 and 10.81 Å", "elastic constant C₆₆": "with a, b and c as the axes of 9.77, 9.04 and 10.81 Å"}}, {"method": "optB86b-vdW", "program": "VASP 6.6.1", "structure_from": "optB86b-vdW", "calculation": "small strains", "values": {"bulk modulus": 10.6, "isotropic shear modulus": 5.96, "isotropic Young's modulus": 15.1, "isotropic Poisson's ratio": 0.263, "elastic constant C₁₁": 18.1, "elastic constant C₁₂": 7.5, "elastic constant C₁₃": 6.7, "elastic constant C₃₃": 15.6, "elastic constant C₄₄": 8.5, "elastic constant C₆₆": 7.5}, "details": {"elastic constant C₁₁": "with a, b and c as the axes of 9.03, 7.91 and 10.20 Å", "elastic constant C₁₂": "with a, b and c as the axes of 9.03, 7.91 and 10.20 Å", "elastic constant C₁₃": "with a, b and c as the axes of 9.03, 7.91 and 10.20 Å", "elastic constant C₃₃": "with a, b and c as the axes of 9.03, 7.91 and 10.20 Å", "elastic constant C₄₄": "with a, b and c as the axes of 9.03, 7.91 and 10.20 Å", "elastic constant C₆₆": "with a, b and c as the axes of 9.03, 7.91 and 10.20 Å"}}, {"method": "optB88-vdW", "program": "VASP 6.6.1", "structure_from": "optB88-vdW", "calculation": "small strains", "values": {"bulk modulus": 10.7, "isotropic shear modulus": 5.22, "isotropic Young's modulus": 13.5, "isotropic Poisson's ratio": 0.29, "elastic constant C₁₁": 18.3, "elastic constant C₁₂": 8.4, "elastic constant C₁₃": 7.7, "elastic constant C₃₃": 14.5, "elastic constant C₄₄": 7.2, "elastic constant C₆₆": 7.0}, "details": {"elastic constant C₁₁": "with a, b and c as the axes of 9.08, 8.02 and 10.30 Å", "elastic constant C₁₂": "with a, b and c as the axes of 9.08, 8.02 and 10.30 Å", "elastic constant C₁₃": "with a, b and c as the axes of 9.08, 8.02 and 10.30 Å", "elastic constant C₃₃": "with a, b and c as the axes of 9.08, 8.02 and 10.30 Å", "elastic constant C₄₄": "with a, b and c as the axes of 9.08, 8.02 and 10.30 Å", "elastic constant C₆₆": "with a, b and c as the axes of 9.08, 8.02 and 10.30 Å"}}, {"method": "PBE+D3", "program": "our DFT code", "structure_from": "PBE+D3", "calculation": "small strains", "values": {"bulk modulus": 12.2, "isotropic shear modulus": 7.27, "isotropic Young's modulus": 18.2, "isotropic Poisson's ratio": 0.252, "elastic constant C₁₁": 22.0, "elastic constant C₁₂": 8.6, "elastic constant C₁₃": 7.7, "elastic constant C₃₃": 18.4, "elastic constant C₄₄": 9.8, "elastic constant C₆₆": 8.7}, "details": {"elastic constant C₁₁": "with a, b and c as the axes of 8.85, 7.79 and 10.05 Å", "elastic constant C₁₂": "with a, b and c as the axes of 8.85, 7.79 and 10.05 Å", "elastic constant C₁₃": "with a, b and c as the axes of 8.85, 7.79 and 10.05 Å", "elastic constant C₃₃": "with a, b and c as the axes of 8.85, 7.79 and 10.05 Å", "elastic constant C₄₄": "with a, b and c as the axes of 8.85, 7.79 and 10.05 Å", "elastic constant C₆₆": "with a, b and c as the axes of 8.85, 7.79 and 10.05 Å"}, "vCPU_hours": 1.7, "longest_run": "Our DFT code, PBE+D3 relaxation in a fixed cell for the elastic constants (28 atoms, 36 k-points, 6 steps): 80 s on 16 vCPUs (Intel Xeon)"}, {"method": "rev-vdW-DF2", "program": "VASP 6.6.1", "structure_from": "rev-vdW-DF2", "calculation": "small strains", "values": {"bulk modulus": 10.1, "isotropic shear modulus": 5.53, "isotropic Young's modulus": 14.0, "isotropic Poisson's ratio": 0.269, "elastic constant C₁₁": 17.6, "elastic constant C₁₂": 7.6, "elastic constant C₁₃": 6.7, "elastic constant C₃₃": 14.0, "elastic constant C₄₄": 7.8, "elastic constant C₆₆": 7.2}, "details": {"elastic constant C₁₁": "with a, b and c as the axes of 9.03, 7.96 and 10.23 Å", "elastic constant C₁₂": "with a, b and c as the axes of 9.03, 7.96 and 10.23 Å", "elastic constant C₁₃": "with a, b and c as the axes of 9.03, 7.96 and 10.23 Å", "elastic constant C₃₃": "with a, b and c as the axes of 9.03, 7.96 and 10.23 Å", "elastic constant C₄₄": "with a, b and c as the axes of 9.03, 7.96 and 10.23 Å", "elastic constant C₆₆": "with a, b and c as the axes of 9.03, 7.96 and 10.23 Å"}}, {"method": "revPBE+D3", "program": "our DFT code", "structure_from": "revPBE+D3", "calculation": "small strains", "values": {"bulk modulus": 17.0, "isotropic shear modulus": 12.0, "isotropic Young's modulus": 29.2, "isotropic Poisson's ratio": 0.214, "elastic constant C₁₁": 31.7, "elastic constant C₁₂": 10.4, "elastic constant C₁₃": 9.6, "elastic constant C₃₃": 28.8, "elastic constant C₄₄": 15.7, "elastic constant C₆₆": 13.4}, "details": {"elastic constant C₁₁": "with a, b and c as the axes of 8.66, 7.53 and 9.85 Å", "elastic constant C₁₂": "with a, b and c as the axes of 8.66, 7.53 and 9.85 Å", "elastic constant C₁₃": "with a, b and c as the axes of 8.66, 7.53 and 9.85 Å", "elastic constant C₃₃": "with a, b and c as the axes of 8.66, 7.53 and 9.85 Å", "elastic constant C₄₄": "with a, b and c as the axes of 8.66, 7.53 and 9.85 Å", "elastic constant C₆₆": "with a, b and c as the axes of 8.66, 7.53 and 9.85 Å"}, "vCPU_hours": 1.1, "longest_run": "Our DFT code, revPBE+D3 relaxation in a fixed cell for the elastic constants (28 atoms, 36 k-points, 6 steps): 80 s on 16 vCPUs (Intel Xeon)"}, {"method": "rVV10", "program": "VASP 6.6.1", "structure_from": "rVV10", "calculation": "small strains", "values": {"bulk modulus": 14.5, "isotropic shear modulus": 6.12, "isotropic Young's modulus": 16.1, "isotropic Poisson's ratio": 0.315, "elastic constant C₁₁": 23.0, "elastic constant C₁₂": 11.4, "elastic constant C₁₃": 11.6, "elastic constant C₃₃": 19.6, "elastic constant C₄₄": 8.9, "elastic constant C₆₆": 8.1}, "details": {"elastic constant C₁₁": "with a, b and c as the axes of 8.97, 8.05 and 10.20 Å", "elastic constant C₁₂": "with a, b and c as the axes of 8.97, 8.05 and 10.20 Å", "elastic constant C₁₃": "with a, b and c as the axes of 8.97, 8.05 and 10.20 Å", "elastic constant C₃₃": "with a, b and c as the axes of 8.97, 8.05 and 10.20 Å", "elastic constant C₄₄": "with a, b and c as the axes of 8.97, 8.05 and 10.20 Å", "elastic constant C₆₆": "with a, b and c as the axes of 8.97, 8.05 and 10.20 Å"}}, {"method": "vdW-DF-cx", "program": "VASP 6.6.1", "structure_from": "vdW-DF-cx", "calculation": "small strains", "values": {"bulk modulus": 9.91, "isotropic shear modulus": 6.27, "isotropic Young's modulus": 15.5, "isotropic Poisson's ratio": 0.239, "elastic constant C₁₁": 19.2, "elastic constant C₁₂": 7.0, "elastic constant C₁₃": 5.9, "elastic constant C₃₃": 13.8, "elastic constant C₄₄": 8.6, "elastic constant C₆₆": 7.5}, "details": {"elastic constant C₁₁": "with a, b and c as the axes of 8.95, 7.83 and 10.12 Å", "elastic constant C₁₂": "with a, b and c as the axes of 8.95, 7.83 and 10.12 Å", "elastic constant C₁₃": "with a, b and c as the axes of 8.95, 7.83 and 10.12 Å", "elastic constant C₃₃": "with a, b and c as the axes of 8.95, 7.83 and 10.12 Å", "elastic constant C₄₄": "with a, b and c as the axes of 8.95, 7.83 and 10.12 Å", "elastic constant C₆₆": "with a, b and c as the axes of 8.95, 7.83 and 10.12 Å"}}, {"method": "vdW-DF2", "program": "VASP 6.6.1", "structure_from": "vdW-DF2", "calculation": "small strains", "values": {"bulk modulus": 8.77, "isotropic shear modulus": 3.15, "isotropic Young's modulus": 8.43, "isotropic Poisson's ratio": 0.34, "elastic constant C₁₁": 13.4, "elastic constant C₁₂": 7.1, "elastic constant C₁₃": 7.5, "elastic constant C₃₃": 11.7, "elastic constant C₄₄": 4.8, "elastic constant C₆₆": 4.7}, "details": {"elastic constant C₁₁": "with a, b and c as the axes of 9.34, 8.72 and 10.62 Å", "elastic constant C₁₂": "with a, b and c as the axes of 9.34, 8.72 and 10.62 Å", "elastic constant C₁₃": "with a, b and c as the axes of 9.34, 8.72 and 10.62 Å", "elastic constant C₃₃": "with a, b and c as the axes of 9.34, 8.72 and 10.62 Å", "elastic constant C₄₄": "with a, b and c as the axes of 9.34, 8.72 and 10.62 Å", "elastic constant C₆₆": "with a, b and c as the axes of 9.34, 8.72 and 10.62 Å"}}, {"method": "vdW-DF3-opt2", "program": "VASP 6.6.1", "structure_from": "vdW-DF3-opt2", "calculation": "small strains", "values": {"bulk modulus": 11.8, "isotropic shear modulus": 6.14, "isotropic Young's modulus": 15.7, "isotropic Poisson's ratio": 0.279, "elastic constant C₁₁": 20.0, "elastic constant C₁₂": 8.5, "elastic constant C₁₃": 8.3, "elastic constant C₃₃": 17.2, "elastic constant C₄₄": 8.8, "elastic constant C₆₆": 7.9}, "details": {"elastic constant C₁₁": "with a, b and c as the axes of 8.98, 7.93 and 10.14 Å", "elastic constant C₁₂": "with a, b and c as the axes of 8.98, 7.93 and 10.14 Å", "elastic constant C₁₃": "with a, b and c as the axes of 8.98, 7.93 and 10.14 Å", "elastic constant C₃₃": "with a, b and c as the axes of 8.98, 7.93 and 10.14 Å", "elastic constant C₄₄": "with a, b and c as the axes of 8.98, 7.93 and 10.14 Å", "elastic constant C₆₆": "with a, b and c as the axes of 8.98, 7.93 and 10.14 Å"}}], "meta-GGAs": [{"method": "LAK", "program": "VASP 6.6.1", "structure_from": "LAK", "calculation": "small strains", "qualified_as": {"elastic constant C₁₁": "from a calculation that gave no moduli", "elastic constant C₁₂": "from a calculation that gave no moduli", "elastic constant C₁₃": "from a calculation that gave no moduli", "elastic constant C₃₃": "from a calculation that gave no moduli", "elastic constant C₄₄": "from a calculation that gave no moduli", "elastic constant C₆₆": "from a calculation that gave no moduli"}, "caution": "Some of these results are doubtful; see the notes after them.", "values": {"elastic constant C₁₁": 12.9, "elastic constant C₁₂": 7.2, "elastic constant C₁₃": 8.5, "elastic constant C₃₃": 8.5, "elastic constant C₄₄": 6.8, "elastic constant C₆₆": 6.3}, "details": {"elastic constant C₁₁": "with a, b and c as the axes of 9.38, 8.37 and 10.55 Å", "elastic constant C₁₂": "with a, b and c as the axes of 9.38, 8.37 and 10.55 Å", "elastic constant C₁₃": "with a, b and c as the axes of 9.38, 8.37 and 10.55 Å", "elastic constant C₃₃": "with a, b and c as the axes of 9.38, 8.37 and 10.55 Å", "elastic constant C₄₄": "with a, b and c as the axes of 9.38, 8.37 and 10.55 Å", "elastic constant C₆₆": "with a, b and c as the axes of 9.38, 8.37 and 10.55 Å"}, "notes_on_the_results": {"notes": ["The constants are rough, as the different strains' results disagree by up to 1 GPa."]}}, {"method": "MS2", "program": "VASP 6.6.1", "structure_from": "MS2", "calculation": "small strains", "values": {"bulk modulus": 4.54, "isotropic shear modulus": 2.52, "isotropic Young's modulus": 6.38, "isotropic Poisson's ratio": 0.266, "elastic constant C₁₁": 8.5, "elastic constant C₁₂": 3.4, "elastic constant C₁₃": 4.0, "elastic constant C₃₃": 6.8, "elastic constant C₄₄": 3.3, "elastic constant C₆₆": 2.5}, "details": {"elastic constant C₁₁": "with a, b and c as the axes of 9.41, 8.31 and 10.64 Å", "elastic constant C₁₂": "with a, b and c as the axes of 9.41, 8.31 and 10.64 Å", "elastic constant C₁₃": "with a, b and c as the axes of 9.41, 8.31 and 10.64 Å", "elastic constant C₃₃": "with a, b and c as the axes of 9.41, 8.31 and 10.64 Å", "elastic constant C₄₄": "with a, b and c as the axes of 9.41, 8.31 and 10.64 Å", "elastic constant C₆₆": "with a, b and c as the axes of 9.41, 8.31 and 10.64 Å"}}, {"method": "OFR2", "program": "VASP 6.6.1", "structure_from": "OFR2", "calculation": "small strains", "caution": "Some of these results are doubtful; see the notes after them.", "values": {"isotropic shear modulus": 5.71, "isotropic Young's modulus": 14.5, "isotropic Poisson's ratio": 0.271, "elastic constant C₁₁": 16.2, "elastic constant C₁₂": 4.9, "elastic constant C₁₃": 10.0, "elastic constant C₃₃": 22.2, "elastic constant C₄₄": 7.6, "elastic constant C₆₆": 7.1}, "details": {"elastic constant C₁₁": "with a, b and c as the axes of 9.20, 7.96 and 10.25 Å", "elastic constant C₁₂": "with a, b and c as the axes of 9.20, 7.96 and 10.25 Å", "elastic constant C₁₃": "with a, b and c as the axes of 9.20, 7.96 and 10.25 Å", "elastic constant C₃₃": "with a, b and c as the axes of 9.20, 7.96 and 10.25 Å", "elastic constant C₄₄": "with a, b and c as the axes of 9.20, 7.96 and 10.25 Å", "elastic constant C₆₆": "with a, b and c as the axes of 9.20, 7.96 and 10.25 Å"}, "notes_on_the_results": {"notes": ["The constants are rough, as the different strains' results disagree by up to 5 GPa."]}}, {"method": "OFR2, Hill's mean", "program": "VASP 6.6.1", "structure_from": "OFR2", "calculation": "small strains", "caution": "Some of these results are doubtful; see the notes after them.", "values": {"bulk modulus": 10.6}, "notes_on_the_results": {"notes": ["The constants are rough, as the different strains' results disagree by up to 5 GPa."]}}, {"method": "OFR2, Reuss's bound, as under hydrostatic pressure", "program": "VASP 6.6.1", "structure_from": "OFR2", "calculation": "small strains", "caution": "Some of these results are doubtful; see the notes after them.", "values": {"bulk modulus": 9.68}, "notes_on_the_results": {"notes": ["The constants are rough, as the different strains' results disagree by up to 5 GPa."]}}, {"method": "r²SCAN", "program": "our DFT code", "structure_from": "r²SCAN", "calculation": "small strains", "values": {"bulk modulus": 5.9, "isotropic shear modulus": 3.2, "isotropic Young's modulus": 8.14, "isotropic Poisson's ratio": 0.27, "elastic constant C₁₁": 10.7, "elastic constant C₁₂": 4.2, "elastic constant C₁₃": 4.0, "elastic constant C₃₃": 8.0, "elastic constant C₄₄": 4.5, "elastic constant C₆₆": 4.1}, "details": {"elastic constant C₁₁": "with a, b and c as the axes of 9.41, 8.26 and 10.51 Å", "elastic constant C₁₂": "with a, b and c as the axes of 9.41, 8.26 and 10.51 Å", "elastic constant C₁₃": "with a, b and c as the axes of 9.41, 8.26 and 10.51 Å", "elastic constant C₃₃": "with a, b and c as the axes of 9.41, 8.26 and 10.51 Å", "elastic constant C₄₄": "with a, b and c as the axes of 9.41, 8.26 and 10.51 Å", "elastic constant C₆₆": "with a, b and c as the axes of 9.41, 8.26 and 10.51 Å"}, "vCPU_hours": 1.5, "longest_run": "Our DFT code, r²SCAN relaxation in a fixed cell for the elastic constants (28 atoms, 24 k-points, 6 steps): 1.7 min on 16 vCPUs (Intel Xeon)"}, {"method": "r²SCAN", "program": "VASP 6.6.1", "structure_from": "r²SCAN", "calculation": "small strains", "values": {"bulk modulus": 5.82, "isotropic shear modulus": 3.42, "isotropic Young's modulus": 8.58, "isotropic Poisson's ratio": 0.254, "elastic constant C₁₁": 12.1, "elastic constant C₁₂": 4.4, "elastic constant C₁₃": 4.3, "elastic constant C₃₃": 8.0, "elastic constant C₄₄": 4.7, "elastic constant C₆₆": 4.1}, "details": {"elastic constant C₁₁": "with a, b and c as the axes of 9.40, 8.27 and 10.55 Å", "elastic constant C₁₂": "with a, b and c as the axes of 9.40, 8.27 and 10.55 Å", "elastic constant C₁₃": "with a, b and c as the axes of 9.40, 8.27 and 10.55 Å", "elastic constant C₃₃": "with a, b and c as the axes of 9.40, 8.27 and 10.55 Å", "elastic constant C₄₄": "with a, b and c as the axes of 9.40, 8.27 and 10.55 Å", "elastic constant C₆₆": "with a, b and c as the axes of 9.40, 8.27 and 10.55 Å"}}, {"method": "r²SCAN+D3", "program": "our DFT code", "structure_from": "r²SCAN+D3", "calculation": "small strains", "values": {"bulk modulus": 10.9, "isotropic shear modulus": 5.98, "isotropic Young's modulus": 15.2, "isotropic Poisson's ratio": 0.267, "elastic constant C₁₁": 18.9, "elastic constant C₁₂": 7.8, "elastic constant C₁₃": 7.1, "elastic constant C₃₃": 15.5, "elastic constant C₄₄": 8.6, "elastic constant C₆₆": 8.0}, "details": {"elastic constant C₁₁": "with a, b and c as the axes of 9.15, 7.95 and 10.20 Å", "elastic constant C₁₂": "with a, b and c as the axes of 9.15, 7.95 and 10.20 Å", "elastic constant C₁₃": "with a, b and c as the axes of 9.15, 7.95 and 10.20 Å", "elastic constant C₃₃": "with a, b and c as the axes of 9.15, 7.95 and 10.20 Å", "elastic constant C₄₄": "with a, b and c as the axes of 9.15, 7.95 and 10.20 Å", "elastic constant C₆₆": "with a, b and c as the axes of 9.15, 7.95 and 10.20 Å"}, "vCPU_hours": 1.9, "longest_run": "Our DFT code, r²SCAN+D3 relaxation in a fixed cell for the elastic constants (28 atoms, 36 k-points, 6 steps): 2.0 min on 16 vCPUs (Intel Xeon)"}, {"method": "r²SCAN+D4", "program": "our DFT code", "structure_from": "r²SCAN+D4", "calculation": "small strains", "values": {"bulk modulus": 10.0, "isotropic shear modulus": 5.42, "isotropic Young's modulus": 13.8, "isotropic Poisson's ratio": 0.271, "elastic constant C₁₁": 17.5, "elastic constant C₁₂": 7.2, "elastic constant C₁₃": 6.7, "elastic constant C₃₃": 14.1, "elastic constant C₄₄": 7.8, "elastic constant C₆₆": 7.3}, "details": {"elastic constant C₁₁": "with a, b and c as the axes of 9.19, 8.00 and 10.25 Å", "elastic constant C₁₂": "with a, b and c as the axes of 9.19, 8.00 and 10.25 Å", "elastic constant C₁₃": "with a, b and c as the axes of 9.19, 8.00 and 10.25 Å", "elastic constant C₃₃": "with a, b and c as the axes of 9.19, 8.00 and 10.25 Å", "elastic constant C₄₄": "with a, b and c as the axes of 9.19, 8.00 and 10.25 Å", "elastic constant C₆₆": "with a, b and c as the axes of 9.19, 8.00 and 10.25 Å"}, "vCPU_hours": 1.5, "longest_run": "Our DFT code, r²SCAN+D4 relaxation in a fixed cell for the elastic constants (28 atoms, 36 k-points, 5 steps): 84 s on 16 vCPUs (Intel Xeon)"}, {"method": "r²SCAN+rVV10", "program": "our DFT code", "structure_from": "r²SCAN+rVV10", "calculation": "small strains", "values": {"bulk modulus": 11.3, "isotropic shear modulus": 6.11, "isotropic Young's modulus": 15.5, "isotropic Poisson's ratio": 0.27, "elastic constant C₁₁": 19.6, "elastic constant C₁₂": 8.1, "elastic constant C₁₃": 7.4, "elastic constant C₃₃": 16.1, "elastic constant C₄₄": 8.7, "elastic constant C₆₆": 8.1}, "details": {"elastic constant C₁₁": "with a, b and c as the axes of 9.15, 7.95 and 10.20 Å", "elastic constant C₁₂": "with a, b and c as the axes of 9.15, 7.95 and 10.20 Å", "elastic constant C₁₃": "with a, b and c as the axes of 9.15, 7.95 and 10.20 Å", "elastic constant C₃₃": "with a, b and c as the axes of 9.15, 7.95 and 10.20 Å", "elastic constant C₄₄": "with a, b and c as the axes of 9.15, 7.95 and 10.20 Å", "elastic constant C₆₆": "with a, b and c as the axes of 9.15, 7.95 and 10.20 Å"}, "vCPU_hours": 0.76, "H100_GPU_hours": 0.0038, "longest_run": "Our DFT code, r²SCAN+rVV10 relaxation in a fixed cell for the elastic constants (28 atoms, 36 k-points, 6 steps): 5.7 min on 4 vCPUs (Intel Xeon Platinum 8259CL)"}, {"method": "SCAN", "program": "VASP 6.6.1", "structure_from": "SCAN", "calculation": "small strains", "values": {"bulk modulus": 7.17, "isotropic shear modulus": 4.16, "isotropic Young's modulus": 10.5, "isotropic Poisson's ratio": 0.257, "elastic constant C₁₁": 13.2, "elastic constant C₁₂": 4.1, "elastic constant C₁₃": 5.4, "elastic constant C₃₃": 11.2, "elastic constant C₄₄": 4.9, "elastic constant C₆₆": 4.9}, "details": {"elastic constant C₁₁": "with a, b and c as the axes of 9.28, 8.22 and 10.35 Å", "elastic constant C₁₂": "with a, b and c as the axes of 9.28, 8.22 and 10.35 Å", "elastic constant C₁₃": "with a, b and c as the axes of 9.28, 8.22 and 10.35 Å", "elastic constant C₃₃": "with a, b and c as the axes of 9.28, 8.22 and 10.35 Å", "elastic constant C₄₄": "with a, b and c as the axes of 9.28, 8.22 and 10.35 Å", "elastic constant C₆₆": "with a, b and c as the axes of 9.28, 8.22 and 10.35 Å"}}], "hybrid functionals": [{"method": "HSE06+D3", "program": "our DFT code", "structure_from": "HSE06+D3", "calculation": "small strains in HSE06", "notes": ["Our DFT code strained the relaxed crystal in HSE06+D3. Its stresses are corrected for a coarse k-mesh by runs of r²SCAN+rVV10."], "values": {"bulk modulus": 13.4, "isotropic shear modulus": 8.35, "isotropic Young's modulus": 20.7, "isotropic Poisson's ratio": 0.242, "elastic constant C₁₁": 24.1, "elastic constant C₁₂": 9.2, "elastic constant C₁₃": 8.4, "elastic constant C₃₃": 20.5, "elastic constant C₄₄": 11.3, "elastic constant C₆₆": 9.6}, "details": {"elastic constant C₁₁": "with a, b and c as the axes of 8.86, 7.68 and 10.00 Å", "elastic constant C₁₂": "with a, b and c as the axes of 8.86, 7.68 and 10.00 Å", "elastic constant C₁₃": "with a, b and c as the axes of 8.86, 7.68 and 10.00 Å", "elastic constant C₃₃": "with a, b and c as the axes of 8.86, 7.68 and 10.00 Å", "elastic constant C₄₄": "with a, b and c as the axes of 8.86, 7.68 and 10.00 Å", "elastic constant C₆₆": "with a, b and c as the axes of 8.86, 7.68 and 10.00 Å"}, "vCPU_hours": 3.7, "longest_run": "Our DFT code, r²SCAN+rVV10 relaxation in a fixed cell for the elastic constants (28 atoms, 36 k-points, 6 steps): 10 min on 4 vCPUs (AMD EPYC 7571)"}, {"method": "HSEsol", "program": "our DFT code", "structure_from": "HSEsol", "calculation": "small strains in a hybrid", "notes": ["Our DFT code strained the relaxed crystal in HSEsol. Its stresses are corrected for a coarse k-mesh by runs of r²SCAN."], "values": {"bulk modulus": 5.61, "isotropic shear modulus": 3.24, "isotropic Young's modulus": 8.16, "isotropic Poisson's ratio": 0.258, "elastic constant C₁₁": 10.9, "elastic constant C₁₂": 4.0, "elastic constant C₁₃": 3.5, "elastic constant C₃₃": 7.9, "elastic constant C₄₄": 4.4, "elastic constant C₆₆": 3.3}, "details": {"elastic constant C₁₁": "with a, b and c as the axes of 9.13, 8.04 and 10.37 Å", "elastic constant C₁₂": "with a, b and c as the axes of 9.13, 8.04 and 10.37 Å", "elastic constant C₁₃": "with a, b and c as the axes of 9.13, 8.04 and 10.37 Å", "elastic constant C₃₃": "with a, b and c as the axes of 9.13, 8.04 and 10.37 Å", "elastic constant C₄₄": "with a, b and c as the axes of 9.13, 8.04 and 10.37 Å", "elastic constant C₆₆": "with a, b and c as the axes of 9.13, 8.04 and 10.37 Å"}, "vCPU_hours": 21, "longest_run": "Our DFT code, HSEsol relaxation in a fixed cell for the elastic constants (28 atoms, 4 k-points, 6 steps): 23 min on 16 vCPUs (AMD EPYC)"}, {"method": "r²SCAN0", "program": "our DFT code", "structure_from": "r²SCAN0", "calculation": "small strains in a hybrid", "notes": ["Our DFT code strained the relaxed crystal in r²SCAN0. Its stresses are corrected for a coarse k-mesh by runs of r²SCAN."], "values": {"bulk modulus": 5.39, "isotropic shear modulus": 2.96, "isotropic Young's modulus": 7.5, "isotropic Poisson's ratio": 0.268, "elastic constant C₁₁": 10.1, "elastic constant C₁₂": 3.6, "elastic constant C₁₃": 4.2, "elastic constant C₃₃": 7.6, "elastic constant C₄₄": 4.1, "elastic constant C₆₆": 3.5}, "details": {"elastic constant C₁₁": "with a, b and c as the axes of 9.45, 8.26 and 10.57 Å", "elastic constant C₁₂": "with a, b and c as the axes of 9.45, 8.26 and 10.57 Å", "elastic constant C₁₃": "with a, b and c as the axes of 9.45, 8.26 and 10.57 Å", "elastic constant C₃₃": "with a, b and c as the axes of 9.45, 8.26 and 10.57 Å", "elastic constant C₄₄": "with a, b and c as the axes of 9.45, 8.26 and 10.57 Å", "elastic constant C₆₆": "with a, b and c as the axes of 9.45, 8.26 and 10.57 Å"}, "vCPU_hours": 3.1, "longest_run": "Our DFT code, r²SCAN0 relaxation in a fixed cell for the elastic constants (28 atoms, 4 k-points, 7 steps): 2.1 min on 16 vCPUs (Intel Xeon)"}, {"method": "r²SCANh", "program": "our DFT code", "structure_from": "r²SCANh", "calculation": "small strains in a hybrid", "notes": ["Our DFT code strained the relaxed crystal in r²SCANh. Its stresses are corrected for a coarse k-mesh by runs of r²SCAN."], "values": {"bulk modulus": 5.81, "isotropic shear modulus": 3.1, "isotropic Young's modulus": 7.89, "isotropic Poisson's ratio": 0.274, "elastic constant C₁₁": 10.7, "elastic constant C₁₂": 4.0, "elastic constant C₁₃": 4.6, "elastic constant C₃₃": 8.2, "elastic constant C₄₄": 4.2, "elastic constant C₆₆": 3.7}, "details": {"elastic constant C₁₁": "with a, b and c as the axes of 9.43, 8.25 and 10.55 Å", "elastic constant C₁₂": "with a, b and c as the axes of 9.43, 8.25 and 10.55 Å", "elastic constant C₁₃": "with a, b and c as the axes of 9.43, 8.25 and 10.55 Å", "elastic constant C₃₃": "with a, b and c as the axes of 9.43, 8.25 and 10.55 Å", "elastic constant C₄₄": "with a, b and c as the axes of 9.43, 8.25 and 10.55 Å", "elastic constant C₆₆": "with a, b and c as the axes of 9.43, 8.25 and 10.55 Å"}, "vCPU_hours": 2.9, "longest_run": "Our DFT code, r²SCANh relaxation in a fixed cell for the elastic constants (28 atoms, 4 k-points, 6 steps): 84 s on 16 vCPUs (Intel Xeon)"}]}, "without_a_value": [{"methods": ["AFQMC on the volume"], "why": "Our set-up doesn't run it: The RPA that corrects AFQMC could outlast the 20 hours that a run is given here. That limit goes by the cell's volume and electrons, the number of its symmetry operations, and an estimate of its k-mesh, which changes in steps, so that a slightly larger cell can be within it."}, {"methods": ["small strains, on AM05 in VASP"], "why": "It ran, and gave no value of this that we count. Its report says: Stiffness: no result. A strained cell's calculation didn't finish."}, {"methods": ["small strains, on PBE in our DFT code"], "why": "It ran, and gave no value of this that we count. Its report says: Stiffness: a strain of about 1% moves atoms by up to 0.24 Å, too far for the stresses to be taken as linear in it, so there are no reliable elastic constants."}, {"methods": ["small strains in a hybrid, on PBE0 in our DFT code"], "why": "It ran, and gave no value of this that we count. Its report says: Stiffness: a strain of about 1% moves atoms by up to 0.30 Å, too far for the stresses to be taken as linear in it, so there are no reliable elastic constants."}, {"methods": ["small strains in a hybrid, on B3LYP in our DFT code"], "why": "It ran, and gave no value of this that we count. Its report says: There are no elastic constants in B3LYP. The strained cells are first relaxed in r²SCAN, from B3LYP's structure. There a strain of about 1% moves atoms by up to 3.15 Å, too far for the stresses to be taken as linear in it, and one cell gains 10 meV per atom by that. So in that functional, and at that lattice, the crystal is very soft along that motion, or unstable."}, {"methods": ["quasi-harmonic phonons (functional: r2SCAN)"], "why": "It ran, and gave no value of this that we count."}, {"methods": ["quasi-harmonic phonons (functional: PBEsol)"], "why": "Our set-up doesn't run it: A crystal of layers, chains or molecules needs r2SCAN for its expansion, since that comes with the dispersion that holds them together."}, {"methods": ["quasi-harmonic phonons in a learned potential (potential: PET-MAD)", "quasi-harmonic phonons in a learned potential (potential: PET-OMAD)", "quasi-harmonic phonons in a learned potential (potential: PET-OMat)"], "why": "Our set-up doesn't run it: These potentials have no dispersion, so they give no expansion for a crystal of layers, chains or molecules."}, {"methods": ["the RPA on the bulk modulus"], "why": "Our set-up doesn't run it: For the cell of this crystal, with 28 atoms in 817 Å³, one of the RPA's runs could outlast the 20 hours on 32 vCPUs that a run is given here. The time also goes by a cell's electrons and its symmetry."}, {"methods": ["small strains, on revTPSS in VASP"], "why": "Our set-up doesn't run it: It has no ground state to start from. The structure did not settle into a minimum."}]}